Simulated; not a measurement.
{"formula": "Cs2BaTa6O3Br15", "space_group": "P-31c", "property": "band gap", "method": {"name": "HSE06, without phonons or spin–orbit coupling", "program": "dft", "known_error": "In our tests HSE06 and r²SCAN disagreed on which magnets are half-metals, as on Co₂MnSi and Co₂FeSi, and we have no test of one spin's gap against measurement."}, "notes": ["HSE06 exaggerates a metal's splitting of the spins, and can make a half-metal of one that really has no such gap, or no moments.", "The calculation keeps the crystal's symmetry, so it could miss a gap that needs orbitals or charges to order, or atoms to pair.", "The remaining notes are on the crystal's structure and ground state.", "The ground state's band edges weren't searched for again with spin–orbit coupling, so its gap with that may be too wide. The ground state's two gaps alone don't show whether spin–orbit coupling has inverted the bands.", "Without a U, r²SCAN+rVV10 can turn an insulating oxide or halide with moments into a metal.", "r²SCAN+rVV10 can give a metal moments that are too large, or that the real one lacks, and can choose the wrong order."], "caution": "The crystal's structure or ground state is in some doubt; see the notes after the results.", "structure": {"cell": {"a": 9.727, "c": 17.886}, "sites": [["Cs", "4f", "1/3", "2/3", 0.5454], ["Ba", "2c", "1/3", "2/3", 0.25], ["Ta", "12i", 0.0147, 0.1846, 0.1838], ["O", "6h", 0.1713, 0.8287, 0.25], ["Br", "6h", 0.7893, 0.2107, 0.25], ["Br", "12i", 0.0159, 0.2217, 0.9155], ["Br", "12i", 0.061, 0.4511, 0.111]], "relaxed_in": "r²SCAN+rVV10", "starting_structure": "a calculated one from the Materials Cloud three-dimensional crystals database, as copied in the data set Massive Atomic Diversity"}, "values": {"band_gap_eV": 0.0, "gap_of_one_spin_eV": 2.41}, "ground_state": {"method": "r²SCAN+rVV10", "program": "dft", "energy_above_hull_meV_per_atom": 2, "band_gap_eV": 0.0, "band_gap_with_spin_orbit_eV": 0.11, "magnetic_order": "ferromagnetic", "kind_of_order_is_decided_in_this_method": false}, "notes_on_the_results": {"notes": ["The bands touch, cross or nearly do, so any gap is under 0.05 eV.", "The band edges aren't followed once the gap has closed, so how far the bands overlap or have crossed is unknown.", "It is a half-metal in HSE06: the majority spin has a gap of 2.41 eV, with the Fermi level about 0.7 eV above the gap's lower edge.", "In r²SCAN+rVV10 it is a half-metal too.", "The remaining notes are on the crystal's structure and ground state.", "The magnetic order is undecided, since a rougher run with opposed spins, which are slight within the atomic spheres, ended near or below parallel spins and wasn't followed up.", "The ground state's Fermi level lies less than 0.1 eV above a gap of about 0.4 eV, with 2 electrons between them for every 54 atoms, and less than 0.1 eV below a gap of about 1.4 eV, with 2 holes between them for every 54 atoms."]}, "run_times": {"this_property": ["HSE06 single point with band energies (54 atoms, 4 k-points, bands at 3 k-points, spin-polarised): 1.8 min on 32 vCPUs (AMD EPYC).", "PBEsol+U single point (54 atoms, 4 k-points, spin-polarised): 87 s on 4 vCPUs (AMD EPYC).", "HSE06 single point (54 atoms, 4 k-points, spin-polarised): 51 s on 32 vCPUs (AMD EPYC).", "Together these used 91 vCPU-minutes."]}}